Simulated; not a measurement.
{"formula": "LaAlMoO6", "space_group": "P312", "property": "dielectric response", "method": {"name": "r²SCAN perturbation theory, at 0 K", "program": "dft", "known_error": "In our tests against measurements, in r²SCAN, electronic permittivities under 5, in transition metals' compounds, were typically 10% off (4 crystals), and static ones over 40 were from 6 to 130% too high, the largest worst (8, mostly measured at room temperature)."}, "notes": ["The indices and the reflectance, at normal incidence, hold well below the gap and above the vibrations, and the polarisability is by Clausius and Mossotti's relation. A single permittivity is a mean over directions, and the single index and the reflectance follow from the mean electronic permittivity. The principal indices are listed lowest first, and the birefringence is their spread.", "Tensors have x along a and y in the plane of a and b, and a Born tensor is that of the atom at its site's listed position, with a row for each direction of the field.", "The listed frequencies are harmonic, at Γ and transverse, with each degenerate set given once. Stability away from Γ wasn't calculated.", "The static permittivity is for a cell that keeps its shape, so it leaves out any part from a piezoelectric strain.", "The remaining notes are on the crystal's structure and ground state.", "The gap in r²SCAN is typically 20 to 30% too narrow, by our tests."], "structure": {"cell": {"a": 5.056, "c": 5.174}, "sites": [["La", "1a", 0, 0, 0], ["Al", "1d", "1/3", "2/3", 0.5], ["Mo", "1f", "2/3", "1/3", 0.5], ["O", "6l", 0.0021, 0.3815, 0.7061]], "relaxed_in": "r²SCAN", "starting_structure": "a calculated one from the Alexandria database"}, "values": {"static_permittivity": 43.2, "electronic_permittivity": 4.51, "ionic_permittivity": 38.7, "refractive_index": 2.12, "principal_refractive_indices": [2.085, 2.143, 2.143], "birefringence": 0.058, "reflectance_below_the_gap": 0.129, "electronic_polarisability_Å3_per_formula_unit": 14.7, "static_permittivity_tensor": [[27.8, 0, 0], [0, 27.8, 0], [0, 0, 73.9]], "electronic_permittivity_tensor": [[4.59, 0, 0], [0, 4.59, 0], [0, 0, 4.35]], "born_charges_e": [{"site": "La", "mean": 4.76, "tensor": [[4.27, 0, 0], [0, 4.27, 0], [0, 0, 5.72]]}, {"site": "Al", "mean": 3.02, "tensor": [[3.85, 0, 0], [0, 3.85, 0], [0, 0, 1.34]]}, {"site": "Mo", "mean": 6.86, "tensor": [[7.18, 0, 0], [0, 7.18, 0], [0, 0, 6.24]]}, {"site": "O", "mean": -2.44, "tensor": [[-3.33, -0.15, -1.13], [0, -1.77, 0.48], [-1.18, 0.51, -2.22]]}], "infrared_active_frequencies_cm-1": [69, 110, 170, 216, 273, 282, 382, 444, 485, 521, 565, 624, 638], "permittivity_that_each_adds": [21.6, 8.81, 0.06, 0.4, 0.66, 1.75, 1.11, 1.43, 1.84, 0.31, 0.0, 0.55, 0.13], "other_optical_frequencies_cm-1": [320, 632, 791], "highest_polar_longitudinal_frequency_cm-1": 786}, "ground_state": {"method": "r²SCAN", "program": "dft", "energy_above_hull_meV_per_atom": 69, "magnetic_order": "none"}, "notes_on_the_results": {"notes": ["Of the 38.7 that the ions add to the mean permittivity, 21.6 comes from the vibration at 69 cm⁻¹ (kinetic energy 41% O, 31% La and 25% Al) and 8.81 from that at 110 cm⁻¹ (59% La, 26% O and 11% Mo). The polar vibrations' mean frequency, weighted by what each adds and taken over inverse squares, is 85 cm⁻¹.", "The lowest optical vibration's kinetic energy is 41% O, 31% La and 25% Al, and the highest one's 100% O."]}, "run_times": {"this_property": ["r²SCAN DFPT Γ-point phonons, permittivity and Born charges with their ground state (9 atoms, 150 k-points, 600-point k-mesh for the field's response in a reduced basis): 1.8 min on 16 vCPUs (AMD EPYC)."]}}